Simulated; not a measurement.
{"formula": "MgCd4Te5", "space_group": "I-4m2", "property": "band gap under pressure", "method": {"name": "r²SCAN+rVV10, from cells of slightly less and more volume with the shape and atoms relaxed, at 0 K", "program": "dft", "known_error": "In our tests of r²SCAN on nine mostly stiff crystals without moments, the gap's dE/d ln V was on average 1.0 eV from the measured one and its dE/dP 7 meV per GPa, though a soft crystal's error per GPa can be many times that."}, "notes": ["The slopes leave out spin–orbit coupling, which can change them.", "The remaining notes are on the crystal's structure and ground state.", "The gap in r²SCAN+rVV10 is typically 20 to 30% too narrow, by our tests.", "With spin–orbit coupling a gap in r²SCAN+rVV10 is usually too narrow, so it needn't be nearer the real one than the gap without."], "structure": {"cell": {"a": 4.602, "c": 32.477}, "sites": [["Mg", "2a", 0, 0, 0], ["Cd", "4e", 0, 0, 0.1997], ["Cd", "4e", 0, 0, 0.4009], ["Te", "2c", 0, 0.5, 0.25], ["Te", "4f", 0, 0.5, 0.0484], ["Te", "4f", 0, 0.5, 0.6494]], "relaxed_in": "r²SCAN+rVV10", "starting_structure": "a calculated one, made by putting other elements into a structure from the Materials Project or the Crystallography Open Database and relaxing it with the learned potential PET-OMat"}, "values": {"gap_slope_with_pressure_meV_per_GPa": 80.1, "gap_slope_with_log_volume_eV": -3.33, "least_direct_gap_slope_with_log_volume_eV": -3.33, "hydrostatic_bulk_modulus_GPa": 41.6}, "ground_state": {"method": "r²SCAN+rVV10", "program": "dft", "energy_above_hull_meV_per_atom": 1, "band_gap_eV": 1.47, "band_gap_with_spin_orbit_eV": 1.22, "magnetic_order": "none"}, "notes_on_the_results": {"notes": ["With 2% less and more volume (steps of 0.02 in ln V), and the shape and atoms relaxed, the pressure changes by +0.87 and −0.79 GPa, which is a bulk modulus of 41.6 GPa. Each 1% of volume changes a by 0.33% and c by 0.34%.", "The r²SCAN+rVV10 gap changes by +67 meV when squeezed and by −67 meV when stretched, so dE/d ln V is −3.33 eV and dE/dP is 80.1 meV per GPa.", "The gap stays direct, so the least direct gap has nearly the same slope."]}, "run_times": {"this_property": ["r²SCAN+rVV10 relaxation in a fixed cell, 5 runs (10 atoms, 128 k-points): from 11 s (1 step) to 19 s (3 steps) on 16 vCPUs (AMD EPYC), summing to 70 s.", "r²SCAN+rVV10 single point with band energies, 3 runs (10 atoms, 25 k-points): from 15 s to 24 s (both of those: bands at 34 k-points) on 4 vCPUs (AMD EPYC), summing to 57 s.", "Together these used 22 vCPU-minutes."]}}